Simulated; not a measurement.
{"formula": "PbCPH6Cl3", "space_group": "Pm", "property": "effective masses", "method": {"name": "r²SCAN+rVV10 without spin–orbit coupling or phonons, as the bare bands' conductivity masses, averaged over each edge's carriers at 300 K", "program": "The DFT code and BoltzTraP2 26.3.1", "known_error": "Without spin–orbit coupling, masses in compounds of Tl, Pb, Bi, Po or At can be far off, and in our tests on two lead chalcogenides were about four times the measured ones or more."}, "notes": ["A carrier's mass is the harmonic mean over directions.", "The distance to the next band is the least at one k-point, among the states within 0.1 eV of the edge.", "Spin–orbit coupling on its heavy atoms can change the masses markedly.", "Coordinates of k are in the reciprocal axes of the conventional cell.", "The remaining notes are on the crystal's structure and ground state.", "Without spin–orbit coupling, the gap in r²SCAN+rVV10 of a halide of Tl or Pb is typically about 10% too narrow.", "With spin–orbit coupling a gap in r²SCAN+rVV10 is usually too narrow, so it needn't be nearer the real one than the gap without."], "caution": "The crystal's structure or ground state is in some doubt; see the notes after the results.", "structure": {"cell": {"a": 5.731, "b": 5.821, "c": 5.751, "beta": 97}, "sites": [["Pb", "1a", 0, 0, 0], ["C", "1b", 0.3804, 0.5, 0.6], ["P", "1b", 0.5936, 0.5, 0.3994], ["H", "1b", 0.2066, 0.5, 0.4996], ["H", "1b", 0.8196, 0.5, 0.5205], ["H", "2c", 0.4037, 0.3463, 0.7087], ["H", "2c", 0.5689, 0.3054, 0.2549], ["Cl", "1a", 0.5055, 0, 0.9682], ["Cl", "1a", 0.952, 0, 0.517], ["Cl", "1b", 0.9917, 0.5, 0.0253]], "relaxed_in": "r²SCAN+rVV10", "starting_structure": "a calculated one from the Alexandria database"}, "values": {"electron_mass_mₑ": 0.36, "electron_masses_by_direction_mₑ": {"along b": 0.16, "along a": 1.0, "normal to the ab plane": 1.1}, "electron_density_of_states_mass_mₑ": 0.56, "effective_density_of_conduction_states_at_300_K_per_cm3": 1e+19, "conduction_bottom_at": "zone-boundary point k = (0.5, 0.5, −0.5)", "distance_to_the_next_conduction_band_eV": 0.08, "hole_mass_mₑ": 0.32, "hole_masses_by_direction_mₑ": {"along b": 0.28, "at 2° from [10−1]": 0.33, "at 2° from [101]": 0.37}, "hole_density_of_states_mass_mₑ": 0.31, "effective_density_of_valence_states_at_300_K_per_cm3": 4.4e+18, "valence_top_at": "zone-boundary point k = (0.5, 0.5, −0.5)", "distance_to_the_next_valence_band_eV": 1.47}, "ground_state": {"method": "r²SCAN+rVV10", "program": "dft", "energy_above_hull_meV_per_atom": 10, "magnetic_order": "none"}, "notes_on_the_results": {"notes": ["The remaining notes are on the crystal's structure and ground state.", "The crystal's strongest bonds, judged by their lengths, formed layers before its relaxation, and now form a three-dimensional network."]}, "run_times": {"this_property": ["r²SCAN+rVV10 single point with band energies, 5 runs (12 atoms, 48 k-points): from 10 s to 34 s (both of those: bands at 320 k-points) on 16 vCPUs (Intel Xeon), summing to 81 s.", "BoltzTraP2, band interpolation and Boltzmann transport (12 atoms, 4 bands, 580 irreducible k-points): 5 s on 4 vCPUs (AMD EPYC).", "Together these used 22 vCPU-minutes."]}}